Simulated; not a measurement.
{"formula": "CrFeRh4Ga2", "space_group": "P4/mmm", "property": "Bader charges", "method": {"name": "r²SCAN, with Bader's analysis of the density", "program": "our DFT code", "known_error": "In our tests on over 100 crystals, our DFT code's and VASP's mean charges of an element differed by 0.01 e in the median, and by about 0.3 e at most, in perchlorates, where our DFT code's match a calculation with all the electrons."}, "notes": ["A Bader charge is not an oxidation state: in a salt it's usually smaller, and in an alloy it also counts how the atoms share the space.", "Our own script averages the atoms' charges, and gives any maximum of the density on a bond between two like atoms of a non-metal or metalloid to those atoms.", "Electrons between the atoms, as in an electride, count as an atom's unless the density has a maximum there.", "The remaining notes are on the crystal's structure and ground state.", "r²SCAN can give a metal moments that are too large, or that the real one lacks, and can choose the wrong order."], "values": {"mean_charges_e": {"Cr": 0.96, "Fe": 0.76, "Rh": -0.7, "Ga": 0.54}, "mean_basin_volumes_Å3": {"Cr": 9.8, "Fe": 10.0, "Rh": 16.5, "Ga": 11.2}}, "structure": {"cell": {"a": 4.258, "c": 5.959}, "sites": [["Cr", "1a", 0, 0, 0], ["Fe", "1d", 0.5, 0.5, 0.5], ["Rh", "4i", 0, 0.5, 0.2528], ["Ga", "1b", 0, 0, 0.5], ["Ga", "1c", 0.5, 0.5, 0]], "relaxed_in": "r²SCAN", "starting_structure": "a calculated one from the Open Quantum Materials Database"}, "ground_state": {"method": "r²SCAN", "program": "our DFT code", "energy_above_hull_meV_per_atom": 0, "magnetic_order": "ferromagnetic"}, "run_times": {"this_property": ["Our DFT code, r²SCAN single point with Bader charges (8 atoms, 768 k-points, spin-polarised): 63 s on 4 vCPUs (AMD EPYC)."]}}